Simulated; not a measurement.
{"formula": "Ir3Si5", "space_group": "P2_1/c", "property": "surface energy and band edges", "of": {"face": "(0 1 0)", "termination": "Si, with half a plane of Ir2Si2 at 0.43 Å and 2 Ir at 1.64 Å beneath it as cut"}, "method": {"name": "r²SCAN on a slab, with HSE06 for the band edges that are marked so", "program": "dft", "known_error": "In our tests on ten faces, ionisation energies were on average 0.4 eV off in HSE06 and 0.8 in r²SCAN, and up to 1.1 and 1.7 too low (MgO), and seven faces' affinities 0.3 and 0.4 eV off on average, and up to 0.9 and 1.2; the surface energy is untested."}, "notes": ["The band edges given are the crystal's own.", "The surface stress is rough: in our test on one face of a metal, it went from 0.8 to 1.9 N/m with the mesh and the thickness.", "The cut isn't flat, but goes round some atoms.", "The cut breaks 15.0 Ir–Si (2.35 to 2.80 Å) bonds per nm², besides 6.0 Ir–Ir (2.89 to 3.00 Å) contacts, for the two new faces together.", "The slab is bare and stoichiometric. A learned potential (PET-OMat) chose its cut and starting positions, from which r²SCAN relaxed it, with its middle held. A reconstruction may have been missed.", "The values leave out spin–orbit coupling.", "The remaining notes are on the crystal's structure and ground state.", "In an intermetallic compound, boride, carbide or silicide of a transition metal, the gap in r²SCAN can be too wide as well as too narrow."], "caution": "Some of these results are doubtful; see the notes after them.", "values": {"surface_energy_J_per_m2": 1.83, "ionisation_energy_eV": 5.11, "electron_affinity_eV": 4.02, "ionisation_energy_hse06_eV": 5.3, "electron_affinity_hse06_eV": 3.8, "work_function_eV": 4.81, "gap_at_face_eV": 0.0, "tensile_surface_stress_averaged_over_directions_N_per_m": -1.1, "outer_atoms_move_out_from_slab_middle_A": {"Si": -0.42}}, "structure": {"cell": {"a": 6.427, "b": 14.223, "c": 11.563, "beta": 116.51}, "sites": [["Ir", "4e", 0.0491, 0.2475, 0.2557], ["Ir", "4e", 0.0801, 0.5432, 0.2725], ["Ir", "4e", 0.2332, 0.6642, 0.9941], ["Ir", "4e", 0.236, 0.6662, 0.6329], ["Ir", "4e", 0.4283, 0.0983, 0.1111], ["Ir", "4e", 0.4324, 0.0933, 0.6033], ["Si", "4e", 0.0482, 0.1495, 0.0912], ["Si", "4e", 0.0732, 0.1573, 0.4316], ["Si", "4e", 0.1339, 0.1094, 0.6716], ["Si", "4e", 0.1387, 0.1133, 0.8912], ["Si", "4e", 0.2569, 0.5105, 0.924], ["Si", "4e", 0.2587, 0.5123, 0.7052], ["Si", "4e", 0.328, 0.5566, 0.165], ["Si", "4e", 0.3507, 0.5627, 0.5086], ["Si", "4e", 0.3827, 0.7482, 0.8562], ["Si", "4e", 0.4473, 0.2197, 0.3066]], "relaxed_in": "r²SCAN", "starting_structure": "a calculated one from the Materials Project", "slab": {"atoms": 128, "thickness_A": 28.4, "surface_cell": {"a": 6.43, "b": 10.42, "gamma": 83.0}}}, "ground_state": {"method": "r²SCAN", "program": "dft", "energy_above_hull_meV_per_atom": 0, "magnetic_order": "none"}, "notes_on_the_results": {"notes": ["The face has states of its own at the Fermi level. Moments or a larger reconstruction could open a gap and lower the energy.", "The band edges in HSE06 rest on its gap for the crystal, of 1.50 eV. In our tests on eight semiconductors of Ru or Ir, HSE06's gaps were 0.3 eV wider than measured on average, and r²SCAN's were the nearer in six.", "HSE06 was run on a mesh that is coarse for a slab with no gap, so its band edges are less sure.", "Another cut of this face gives 1.95 J/m²."]}, "run_times": {"this_property": ["The learned potential PET-OMat, first guess at the structure, which DFT may not use (64 atoms): 19 s on 4 vCPUs (AMD EPYC).", "The learned potential PET-OMat, screening and relaxations of candidate slabs, 4 runs: from 3.0 min (at most 128 atoms, 1 face) to 9.1 min (at most 128 atoms, 9 faces) on 16 vCPUs, summing to 22 min.", "r²SCAN relaxation in a fixed cell, 11 runs (cell with vacuum): from 42 s (64 atoms, 6 k-points, 5 steps) to 11 min (128 atoms, 24 k-points, 7 steps) on 16 vCPUs (AMD EPYC), summing to 45 min.", "r²SCAN single point, 15 runs: from 31 s (64 atoms, 8 k-points, cell with vacuum) to 13 min (128 atoms, 54 k-points, cell with vacuum) on 16 vCPUs (AMD EPYC), summing to 56 min.", "r²SCAN single point with band energies, 4 runs: from 17 s (64 atoms, 8 k-points, bands at 1 k-point) to 15 min (192 atoms, 24 k-points, bands at 14 k-points, cell with vacuum) on 16 vCPUs (AMD EPYC), summing to 25 min.", "HSE06 single point with band energies (64 atoms, 6 k-points, bands at 3 k-points): 62 s on 32 vCPUs (AMD EPYC).", "HSE06 single point, 2 runs (128 atoms, cell with vacuum): 2.0 h (3 k-points) and 7.3 h (4 k-points) on 32 vCPUs.", "HSE06 single point, 2 runs (64 atoms, 8 k-points, cell with vacuum): 4.8 to 5.4 min each on 16 vCPUs (AMD EPYC).", "Together these used 339 vCPU-hours.", "These runs were for 4 cuts of its faces together."]}}